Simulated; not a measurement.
{"formula": "LiLa4NiO8", "space_group": "Cmmm", "property": "a calculation that gave no result", "of": {"calculation": "magnetocrystalline anisotropy", "settings": {"functional": "r2SCAN", "self-consistent": false}}, "method": {"name": "magnetocrystalline anisotropy, for the crystal as relaxed in r²SCAN+U (U = 2.4 eV on Ni)", "program": "dft"}, "notes": ["The remaining notes are on the crystal's structure and ground state.", "In our tests on oxides, the gap in r²SCAN with a U missed measured ones by 0.5 eV on average, and was about as often too wide as too narrow.", "r²SCAN+U can choose the wrong magnetic order, or give one to a crystal that really has none."], "structure": {"cell": {"a": 5.312, "b": 12.866, "c": 5.315}, "sites": [["Li", "2a", 0, 0, 0], ["La", "4i", 0, 0.3628, 0], ["La", "4j", 0, 0.1364, 0.5], ["Ni", "2c", 0.5, 0, 0.5], ["O", "4i", 0, 0.1799, 0], ["O", "4j", 0, 0.3244, 0.5], ["O", "8o", 0.2543, 0, 0.2565]], "relaxed_in": "r²SCAN+U (U = 2.4 eV on Ni)", "starting_structure": "a calculated one from the Materials Project"}, "ground_state": {"method": "r²SCAN+U", "program": "dft", "energy_above_hull_meV_per_atom": 0, "magnetic_order": "antiferromagnetic"}, "notes_on_the_results": {"notes": ["The anisotropy is not settled, since second variation couldn't be solved, and self-consistent runs alone aren't made for an order of so low a symmetry. The finest k-mesh has 36 points, with a smearing of 0.05 eV."]}, "run_times": {"this_calculation": ["r²SCAN single point with force-theorem magnetic anisotropy, stopped by an error (28 atoms, 36 k-points, spin-polarised): 64 s on 16 vCPUs (AMD EPYC).", "r²SCAN single point (28 atoms, 36 k-points, spin-polarised): 18 s on 16 vCPUs (AMD EPYC).", "pymatgen, Ewald sums of magnetic dipoles: 2 s on 4 vCPUs (AMD EPYC).", "Together these used 22 vCPU-minutes."]}}